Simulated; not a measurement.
{"formula": "Zr2Al3", "space_group": "Fdd2", "property": "vacancy", "of": {"defect": "Zr vacancy", "charge": 0}, "method": {"name": "r²SCAN supercell, relaxed in a fixed cell", "program": "dft", "known_error": "In 25 pure metals the vacancy's energy was 0.3 eV from the measured one on average and up to 1.1 eV off; no alloy or metallic compound was checked, and of magnetic compounds only two oxides, whose O vacancies were 0.3 and 0.9 eV too high."}, "notes": ["It is in a supercell of 60 atoms that repeats every 9.6 Å.", "In the compound the chemical potential of Zr is at most its element's, and wherever it is lower, the vacancy costs less by as much."], "structure": {"cell": {"a": 9.59, "b": 13.942, "c": 5.569}, "sites": [["Zr", "16b", 0.0688, 0.1973, 0], ["Al", "8a", 0, 0, 0.1404], ["Al", "16b", 0.069, 0.1156, 0.5076]], "relaxed_in": "r²SCAN", "starting_structure": "a calculated one from the Materials Project"}, "values": {"formation_energy_with_its_atom_put_in_its_element_eV": 3.7, "the_same_with_no_atom_moved_eV": 3.94, "element_as": "ω-Zr (space group P6/mmm, lower in r²SCAN than its usual form)", "change_of_net_moment_muB": 0.0}, "ground_state": {"method": "r²SCAN", "program": "dft", "energy_above_hull_meV_per_atom": 8, "magnetic_order": "none"}, "notes_on_the_results": {"notes": ["Relaxing moves the nearest atoms: 9 Al by between 0.59 Å inwards and 0.09 Å outwards; 4 Zr by 0.03 Å outwards on average. The distances that shorten by 0.4 Å or more, to under 3.6 Å, are 2 Al–Al from 3.93 to 3.35 Å.", "A learned potential (PET-OMat) gave DFT its first guess, and found no other low minimum by pushing the atoms around this vacancy. From the undistorted crystal, DFT reached the same energy."]}, "run_times": {"this_property": ["The learned potential PET-OMat, relaxations of a supercell with a vacancy (59 atoms, 1 defect position): 33 s on 16 vCPUs (AMD EPYC).", "r²SCAN relaxation in a fixed cell, 3 runs (3×3×3 k-mesh): from 62 s (60 atoms, 5 steps) to 74 s (59 atoms, 6 steps) on 16 vCPUs (AMD EPYC), summing to 3.4 min.", "r²SCAN single point, 7 runs: from 12 s (10 atoms, 864 k-points) to 2.5 min (59 atoms, 144 k-points) on 16 vCPUs (AMD EPYC), summing to 8.9 min.", "r²SCAN single point (10 atoms, 162 k-points): 13 s on 4 vCPUs (AMD EPYC).", "Together these used 3.5 vCPU-hours.", "Its runs, timed or not, include those on the perfect crystal, but not any shared ones behind its element's energy."]}}